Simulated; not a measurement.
{"formula": "TaO(AsO4)", "space_group": "Pnma", "property": "orbital make-up of the electronic states", "method": {"name": "r²SCAN, with Löwdin's projections of the states", "program": "our DFT code", "known_error": "In our tests on 61 crystals, our DFT code and VASP agreed within 0.05 eV on a centre and 1 point on a share nine times in ten, but another choice of orbitals often changes a share by 10 to 60% of itself, and typically moves a centre by 0.1 eV, or by 0.3 for an early metal's d and 0.7 for a metal's p."}, "notes": ["Our DFT code projects the states on free atoms' orbitals, made orthogonal by Löwdin's method, and our own script averages over energy, so counts and shares are approximate.", "A shell's centre is the mean energy of the middle 80% of its filled states, over all its element's atoms, and its marks are the means around their 10% and 90% points. Its count includes its share of the bonds, so a formally empty shell has one too.", "What a shell has below the lowest energy that is counted, as in the 2s bands of N, O and F, is left out, so its count can be short.", "Energies are from the valence-band top, and states are counted down to −12 eV, or −17 for As 4s. A shell may have gaps between its marks, so its centre is a mean and needn't be a level. Weight in a distant band can pull a mark far out, and the centre too.", "The shares of the highest filled and the lowest empty state are means over any states that are degenerate with them. Those within 0.3 eV can differ, since a flatter band nearby can outweigh that state.", "The rest of the states lies in shells that aren't named, such as most elements' outer s, or in no orbital, as between the atoms. Most metals' empty p shells aren't projected on, so their neighbours' counts and shares take in part of that weight.", "These states are calculated without spin–orbit coupling, which would split Ta 5d.", "The remaining notes are on the crystal's structure and ground state.", "In a wide-gap oxide of Ti, V, Nb, Ta, Mo or W, the gap in r²SCAN is typically 0 to 15% below the measured edge of absorption, by our tests."], "caution": "The crystal's structure or ground state is in some doubt; see the notes after the results.", "values": {"filled_shells": {"Ta 5d": {"electrons_per_atom": 2.3, "centre_eV": -3.92, "lower_mark_eV": -6.9, "upper_mark_eV": -2.1}, "As 4s": {"electrons_per_atom": 0.5, "centre_eV": -9.12, "lower_mark_eV": -9.4, "upper_mark_eV": -7.9}, "As 4p": {"electrons_per_atom": 1.1, "centre_eV": -5.14, "lower_mark_eV": -6.3, "upper_mark_eV": -2.1}, "O 2p": {"electrons_per_atom": 4.9, "centre_eV": -2.54, "lower_mark_eV": -6.2, "upper_mark_eV": -0.6}}, "shares_within_0.3_eV_of_the_valence_band_top_percent": {"O 2p": 99, "the rest": 1}, "shares_within_0.3_eV_of_the_conduction_band_bottom_percent": {"Ta 5d": 81, "O 2p": 9, "As 4p": 4, "As 4s": 1, "the rest": 5}, "shares_of_the_highest_filled_state_percent": {"O 2p": 99, "the rest": 1}, "shares_of_the_lowest_empty_state_percent": {"Ta 5d": 83, "O 2p": 7, "As 4p": 5, "As 4s": 1, "the rest": 4}}, "structure": {"cell": {"a": 11.662, "b": 5.508, "c": 6.874}, "sites": [["Ta", "4c", 0.0589, 0.25, 0.161], ["As", "4c", 0.346, 0.25, 0.9723], ["O", "4a", 0, 0, 0], ["O", "4c", 0.2049, 0.25, 0.0183], ["O", "4c", 0.4142, 0.25, 0.1866], ["O", "8d", 0.1229, 0.0008, 0.3483]], "relaxed_in": "r²SCAN", "starting_structure": "a calculated one from the Materials Project"}, "ground_state": {"method": "r²SCAN", "program": "our DFT code", "energy_above_hull_meV_per_atom": 9, "magnetic_order": "none"}, "notes_on_the_results": {"notes": ["The remaining notes are on the crystal's structure and ground state.", "The crystal lies 9 meV per atom above another structure of this formula, one from our own calculations in space group Cmc2_1."]}, "run_times": {"this_property": ["Our DFT code, r²SCAN single point with density of states (28 atoms, 60 k-points, 400-point k-mesh for the density of states): 49 s on 16 vCPUs (AMD EPYC)."]}}